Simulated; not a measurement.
{"formula": "Y5As4S", "space_group": "I4/m", "property": "electric field gradients and quadrupole couplings", "method": {"name": "r²SCAN", "program": "dft", "known_error": "In our tests on 74 crystals, 83 quadrupole couplings of various elements lay typically 10% from the measured ones, and within 25% four times in five, though small ones can be far off."}, "notes": ["The gradients are for atoms at rest. Vzz is the tensor's principal value of largest size. A coupling is the size of eQVzz/h, for the isotope's tabulated quadrupole moment Q (Stone, IAEA, INDC(NDS)-0833, 2021). A site's number counts its element's sites in the structure's order."], "caution": "Some of these results are doubtful; see the notes after them.", "values": {"sites": {"Y1": {"Vzz_1e21_V_per_m2": 6.96, "asymmetry": 0.0}, "Y2": {"Vzz_1e21_V_per_m2": 3.18, "asymmetry": 0.09}, "As": {"Vzz_1e21_V_per_m2": -0.8, "asymmetry": 0.36, "Vzz_axis": "at right angles to c", "isotope": "75As", "quadrupole_coupling_size_MHz": 6.0, "highest_NQR_line_MHz": 3.06}, "S": {"Vzz_1e21_V_per_m2": 0.11, "asymmetry": 0.0, "isotope": "33S", "quadrupole_coupling_size_MHz": 0.182, "highest_NQR_line_MHz": 0.091}}}, "structure": {"cell": {"a": 9.122, "c": 5.767}, "sites": [["Y", "2a", 0, 0, 0], ["Y", "8h", 0.1994, 0.3995, 0], ["As", "8h", 0.0996, 0.7013, 0], ["S", "2b", 0, 0, 0.5]], "relaxed_in": "r²SCAN", "starting_structure": "a guess, made by putting other elements into another crystal's structure, and relaxing or resizing it with learned potentials"}, "ground_state": {"method": "r²SCAN", "program": "dft", "energy_above_hull_meV_per_atom": 0, "magnetic_order": "none"}, "notes_on_the_results": {"notes": ["At As, a coarser mesh of k-points changes the gradient by 9%.", "By Löwdin's projections, As's p orbital along the axis of Vzz holds 1.37 electrons, and the two across it 1.36 each on average. These counts move charge from anions to cations, so they compare only between sites with like neighbours, and to about 0.03 electron. In our tests an imbalance of under 0.2 electron followed the gradient poorly.", "At Y1, Y2 and S, a coarser mesh of k-points may change the gradient by up to a quarter, or by 0.04 × 10²¹ V/m² where it is small."]}, "run_times": {"this_property": ["r²SCAN single point with electric field gradients, 2 runs (10 atoms): 11 s (768 k-points) and 19 s (2,048 k-points) on 16 vCPUs (AMD EPYC).", "r²SCAN single point (10 atoms, 360 k-points): 19 s on 4 vCPUs (AMD EPYC).", "Together these used 9.3 vCPU-minutes."]}}